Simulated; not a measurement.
{"formula": "CaZr2Pd3", "space_group": "P4/mmm", "property": "electric field gradients and quadrupole couplings", "method": {"name": "r²SCAN", "program": "our DFT code", "known_error": "In our tests on 74 crystals, 83 quadrupole couplings of various elements lay typically 10% from the measured ones, and within 25% four times in five, though small ones can be far off."}, "notes": ["The gradients are for atoms at rest. Vzz is the tensor's principal value of largest size. A coupling is the size of eQVzz/h, for the isotope's tabulated quadrupole moment Q (Stone, IAEA, INDC(NDS)-0833, 2021). A site's number counts its element's sites in the structure's order."], "caution": "Some of these results are doubtful; see the notes after them.", "structure": {"cell": {"a": 3.409, "c": 10.401}, "sites": [["Ca", "1a", 0, 0, 0], ["Zr", "2g", 0, 0, 0.3391], ["Pd", "1d", 0.5, 0.5, 0.5], ["Pd", "2h", 0.5, 0.5, 0.21]], "relaxed_in": "r²SCAN", "starting_structure": "a calculated one from the Alexandria database"}, "values": {"sites": {"Ca": {"Vzz_1e21_V_per_m2": -2.97, "asymmetry": 0.0, "Vzz_axis": "along c (towards a neighbouring Zr)", "isotope": "43Ca", "quadrupole_coupling_size_MHz": 2.93, "highest_NQR_line_MHz": 0.628}, "Zr": {"Vzz_1e21_V_per_m2": 2.46, "asymmetry": 0.0, "isotope": "91Zr", "quadrupole_coupling_size_MHz": 10.5, "highest_NQR_line_MHz": 3.14}, "Pd1": {"Vzz_1e21_V_per_m2": -4.41, "asymmetry": 0.0, "isotope": "105Pd", "quadrupole_coupling_size_MHz": 70.4, "highest_NQR_line_MHz": 21.1}, "Pd2": {"Vzz_1e21_V_per_m2": -5.2, "asymmetry": 0.0, "isotope": "105Pd", "quadrupole_coupling_size_MHz": 83.0, "highest_NQR_line_MHz": 24.9}}}, "ground_state": {"method": "r²SCAN", "program": "our DFT code", "energy_above_hull_meV_per_atom": 35, "magnetic_order": "none"}, "notes_on_the_results": {"notes": ["The gradient at Pd1 and Pd2 is what is left of large parts that cancel. In our repeats of gradients over 0.3 × 10²¹ V/m² that passed our other checks, our DFT code's and VASP's sizes differed by over a quarter at 3 of 36 sites of Pd and 12 of 55 of Pt.", "At Zr, Pd1 and Pd2, a coarser mesh of k-points may change the gradient by up to a quarter, or by 0.04 × 10²¹ V/m² where it is small."]}, "run_times": {"this_property": ["Our DFT code, r²SCAN single point with electric field gradients (6 atoms, 3,240 k-points): 11 s on 16 vCPUs (AMD EPYC).", "Our DFT code, r²SCAN single point with electric field gradients (6 atoms, 1,536 k-points): 21 s on 4 vCPUs (AMD EPYC).", "Together these used 4.3 vCPU-minutes."]}}